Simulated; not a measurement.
{"formula": "Na3Ca3IO8", "space_group": "R-3m", "property": "effective masses", "method": {"name": "r²SCAN without spin–orbit coupling or phonons, as the bare bands' conductivity masses, averaged over each edge's carriers at 300 K", "program": "The DFT code and BoltzTraP2 26.3.1"}, "notes": ["A carrier's mass is the harmonic mean over directions.", "The distance to the next band is the least at one k-point, among the states within 0.1 eV of the edge.", "The remaining notes are on the crystal's structure and ground state.", "The gap in r²SCAN is typically 20 to 30% too narrow, by our tests."], "caution": "Some of these results are doubtful; see the notes after them.", "structure": {"cell": {"a": 6.767, "c": 16.332}, "sites": [["Na", "9d", 0.5, 0, 0.5], ["Ca", "9e", 0.5, 0, 0], ["I", "3a", 0, 0, 0], ["O", "6c", 0, 0, 0.2632], ["O", "18h", 0.1331, 0.8669, 0.0661]], "relaxed_in": "r²SCAN", "starting_structure": "a calculated one from the Alexandria database"}, "values": {"electron_mass_mₑ": 0.56, "electron_masses_by_direction_mₑ": {"in the ab plane": 0.54, "along c": 0.6}, "electron_density_of_states_mass_mₑ": 0.55, "effective_density_of_conduction_states_at_300_K_per_cm3": 1e+19, "conduction_bottom_at": "Γ", "distance_to_the_next_conduction_band_eV": 3.95, "hole_mass_mₑ": 3.8, "hole_masses_by_direction_mₑ": {"in the ab plane": 2.7, "along c": 20}, "hole_density_of_states_mass_mₑ": 6.6, "effective_density_of_valence_states_at_300_K_per_cm3": 4.2e+20, "valence_top_at": "Γ", "distance_to_the_next_valence_band_eV": 0.0}, "ground_state": {"method": "r²SCAN", "program": "dft", "energy_above_hull_meV_per_atom": 61, "magnetic_order": "none"}, "notes_on_the_results": {"notes": ["Two bands meet at the valence top, to within 5 meV.", "The gap of these bands, 1.49 eV, is well under HSE06's with spin–orbit coupling, 2.56, so their edges may be other states than the real ones, or have other shapes."], "on_the_method": {"known_error": "We have no test on bands as narrow as its holes', whose masses depend strongly on the functional, and whose real carriers often hop as small polarons."}}, "run_times": {"this_property": ["r²SCAN single point with band energies (15 atoms, 50 k-points, bands at 32 k-points): 16 s on 4 vCPUs (Intel Xeon).", "r²SCAN single point with band energies, 4 runs (15 atoms, 50 k-points): from 10 s (bands at 156 k-points) to 31 s (bands at 320 k-points) on 16 vCPUs (Intel Xeon), summing to 64 s.", "BoltzTraP2, band interpolation and Boltzmann transport (15 atoms, 4 bands, 251 irreducible k-points): 4 s on 4 vCPUs (Intel Xeon).", "Together these used 18 vCPU-minutes."]}}